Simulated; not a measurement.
{"formula": "Na3SiTe3", "space_group": "P2_1/c", "property": "relaxed structure and formation energy", "method": {"name": "r²SCAN+rVV10", "program": "dft"}, "notes": ["The values with spin–orbit coupling rest on a further run, with no atom moved. All the others leave it out.", "The hull is built from a list of measured and predicted phases of these elements, in the same method. Most of those were relaxed by a learned potential and then loosely by DFT, which in a few left the potential's cell as it was.", "A label such as Na1 counts that element's sites, in the structure's order.", "The formation energy is relative to bcc Na, diamond Si and trigonal Te.", "The gap in r²SCAN+rVV10 is typically 20 to 30% too narrow, by our tests."], "caution": "Some of these results are doubtful; see the notes after them.", "structure": {"cell": {"a": 8.765, "b": 12.671, "c": 8.837, "beta": 119.93}, "sites": [["Na", "4e", 0.0053, 0.1543, 0.4845], ["Na", "4e", 0.2284, 0.0601, 0.2049], ["Na", "4e", 0.4685, 0.7265, 0.7543], ["Si", "4e", 0.3527, 0.0088, 0.8863], ["Te", "4e", 0.165, 0.6242, 0.4287], ["Te", "4e", 0.2496, 0.1935, 0.8867], ["Te", "4e", 0.3472, 0.5265, 0.1042]], "relaxed_in": "r²SCAN+rVV10", "before_relaxation": {"source": "a measured one from the Crystallography Open Database", "space_group": "P2_1/c", "cell": {"a": 8.786, "b": 12.78, "c": 8.864, "beta": 119.71}, "sites": [["Na", "4e", 0.0053, 0.1541, 0.4872], ["Na", "4e", 0.225, 0.0645, 0.2056], ["Na", "4e", 0.4604, 0.724, 0.7693], ["Si", "4e", 0.3549, 0.0077, 0.8867], ["Te", "4e", 0.1718, 0.6265, 0.4284], ["Te", "4e", 0.2459, 0.1887, 0.8865], ["Te", "4e", 0.3511, 0.5256, 0.1072]]}}, "values": {"formation_energy_eV_per_atom": -0.806, "energy_above_hull_meV_per_atom": 4, "cohesive_energy_eV_per_atom": 3.05, "band_gap_eV": 2.32, "gap_is_direct": false, "least_direct_gap_eV": 2.34, "density_g_per_cm3": 3.75, "volume_Å3_per_atom": 30.38, "magnetic_order": "none", "formation_energy_with_spin_orbit_eV_per_atom": -0.8, "band_gap_with_spin_orbit_eV": 2.26, "least_direct_gap_with_spin_orbit_eV": 2.28, "dimensions_of_bonding": 3, "is_polar": false, "nearest_neighbours_Å": {"Si–Si": 2.36, "Si–Te": 2.51, "Na–Te": 3.06}, "neighbours": {"Na1": "6 Te at 3.14 to 3.49 Å", "Na2": "6 Te at 3.14 to 3.47 Å and 1 Si at 3.55 Å [NaTe₆ octahedron, uneven bonds, angles 75 to 114°; 1 more Si at 4.22 Å]", "Na3": "5 Te at 3.06 to 3.53 Å [distorted NaTe₅ square pyramid; 1 more Te at 4.14 Å]", "Si": "1 Si at 2.36 Å, 3 Te at 2.51 Å and 1 Na at 3.55 Å [SiTe₃, with angles of 110 and 111°; 1 more Na at 3.68 Å]", "Te1": "1 Si at 2.51 Å and 5 Na at 3.06 to 3.44 Å", "Te2 and Te3": "1 Si at 2.51 Å and 6 Na at 3.06 to 3.53 Å"}, "shortest_distances_of_other_pairs_Å": {"Na–Na": 3.68}, "lowest_mixture_of_other_formulas": [{"formula": "Na4Si2Te5", "space_group": "P-1", "share_of_atoms": 0.786, "formation_energy_eV_per_atom": -0.73, "structure_is_by_analogy": true}, {"formula": "Na2Te", "space_group": "Fm-3m", "share_of_atoms": 0.214, "formation_energy_eV_per_atom": -1.104, "structure_is_from": "the Materials Project"}], "energy_above_that_mixture_meV_per_atom": 4}, "measured": ["Measured at an unlisted temperature: a = 8.786 Å, b = 12.780 Å, c = 8.864 Å and β = 119.71° (Zeitschrift für Naturforschung B 36, 1538, 1981; COD 7221341). The relaxed volume is 1.6% smaller. In the measured cell, the relaxed fractional coordinates put every atom within 0.19 Å of its measured place.", "Measured: density 3.7 g/cm³ (K6Sn2Te6 type, direct density measurement).", "Measured: volume 30.87 Å³/atom (diffraction)."], "notes_on_the_results": {"notes": ["DFT reaches this structure both by itself and after a learned potential has taken the relaxation's first steps. No distortion of lower symmetry was looked for, except any that an order of spins or orbitals brings, so the crystal may be unstable against one.", "Through its 6 Te, Na1 shares faces with 3 Na, edges with 4 Na and 2 Si, and corners with 11 Na (Na–Te–Na 99 to 165°) and 2 Si. Through its 6 Te, Na2 shares faces with 3 Na, edges with 4 Na and 1 Si, and corners with 11 Na (Na–Te–Na 99 to 146°) and 4 Si. Through its 5 Te, Na3 shares faces with 2 Na, edges with 3 Na and 1 Si, and corners with 12 Na (Na–Te–Na 89 to 165°) and 3 Si. Through its 3 Te, Si shares edges with 4 Na, and corners with 9 Na.", "Learned potentials relaxed some other structures of this formula and put them higher, and DFT didn't calculate them, so one may still be lower.", "No moments survive from a start with parallel spins.", "The band gap is indirect, from the zone-boundary point k = (0.5, 0, 0) to a point near k = (0.21, 0, −0.3). The least direct gap lies at a point near k = (0.21, 0, −0.37). Here k is in the reciprocal axes of the conventional cell."], "on_the_method": {"known_error": "On compounds with a large volume per atom in our tests, it missed measured formation enthalpies by 0.06 eV per atom and volumes by 1.7% on average. Its competing phases and elements may have used any of our builds. Put on one zero, their energies agreed within 0.13 meV per atom in nine of ten, but about one magnetic run in fifty ended in another state."}}, "run_times": {"relaxation_and_ground_state": ["The learned potential PET-MAD, first guess at the structure, which DFT may not use (28 atoms): 14 s on 4 vCPUs (AMD EPYC).", "r²SCAN+rVV10 single point, 3 runs (28 atoms): from 12 s to 18 s (both of those: 16 k-points, spin-polarised) on 16 vCPUs (AMD EPYC), summing to 47 s.", "r²SCAN+rVV10 single point (28 atoms, 8 k-points): 17 s on 4 vCPUs (AMD EPYC).", "r²SCAN+rVV10 relaxation, 2 runs (28 atoms, 5 steps): 15 s (8 k-points) and 16 s (16 k-points) on 16 vCPUs (AMD EPYC).", "r²SCAN+rVV10 single point with band energies, 3 runs (28 atoms, 16 k-points): from 17 s (bands at 20 k-points) to 35 s (bands at 52 k-points) on 16 vCPUs (AMD EPYC), summing to 81 s.", "r²SCAN+rVV10+SOC single point with band energies (28 atoms, 8 k-points, bands at 14 k-points): 35 s on 16 vCPUs (AMD EPYC).", "Together these used 54 vCPU-minutes."]}}